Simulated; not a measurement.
{"formula": "MnTe2", "space_group": "Pa-3", "property": "relaxed structure and ground state", "method": {"name": "r²SCAN", "program": "ABINIT 10.8.3", "in_general": "The crystal is relaxed with density functional theory in ABINIT, a plane-wave PAW code, using r²SCAN, a meta-GGA functional, with spin. DFT starts from a learned potential's guess (PET-MAD or PET-OMat) where that lies near the starting structure, and from the starting structure too where the guess goes far. A few collinear magnetic orders are tried wherever a moment survives, and the relaxation keeps the starting symmetry unless such an order lowers it. All this is at 0 K, for perfectly ordered crystals, without zero-point energy, spin–orbit coupling, a Hubbard U or long-range dispersion forces. ABINIT's PAW files are the JTH set, which was made with PBE.", "caveats": ["In our tests r²SCAN made most magnetic metals' net moments too large, a few by over half. A weak moment can be several times too large, and even a large one may not be real.", "The ground state's runs didn't search the filling of the open d or f shell, so a state of lower energy, perhaps with a gap, may have been missed."]}, "notes": ["In our tests r²SCAN made most magnetic metals' net moments too large, a few by over half. A weak moment can be several times too large, and even a large one may not be real."], "caution": "Some of these results are doubtful; see the notes after them.", "values": {"volume_Å3_per_atom": 28.03, "density_g_per_cm3": 6.13, "formation_energy_eV_per_atom": -0.404, "band_gap_eV": 0.0, "magnetic_order": "antiferromagnetic", "net_spin_moment_μB_per_formula_unit": 0.0, "largest_atomic_spin_moment_μB": 4.4}, "structure": {"cell": {"a": 6.954}, "sites": [["Mn", "4a", 0, 0, 0], ["Te", "8c", 0.3843, 0.3843, 0.3843]], "relaxed_in": "r²SCAN", "starting_structure": "a measured one from the Crystallography Open Database", "before_relaxation": {"space_group": "Pa-3", "cell": {"a": 6.943}, "sites": [["Mn", "4a", 0, 0, 0], ["Te", "8c", 0.386, 0.386, 0.386]]}}, "measured": ["Measured at an unlisted temperature: a = 6.943 Å (Elliott, Journal of the American Chemical Society, 1937; COD 1011352). Cells that old were often given in kX units, and so may be 0.2% too short. The relaxed volume is 0.5% larger. In the measured cell, the relaxed fractional coordinates put every atom within 0.02 Å of its measured place."], "notes_on_the_results": {"notes": ["Relaxed MnTe₂: space group Pa-3, 12 atoms in the primitive cell, 28.03 Å³ per atom, 6.13 g/cm³", "Neighbours: Mn has 6 Te at 2.90 Å [MnTe₆ octahedron, angles 86 to 94°]. Te has 1 Te at 2.79 Å and 3 Mn at 2.90 Å.", "DFT ends in this structure both from the starting structure and from a learned potential's guess.", "Formation energy: −0.404 eV per atom, from antiferromagnetic δ-Mn (space group Im-3m, lower in r²SCAN than its usual form) and trigonal Te (space group P3_121).", "Magnetism: undecided, since the states that were compared may fill their orbitals differently. The results here are for the one that ends lowest, which is antiferromagnetic, with no net moment. Spins are opposed in 2/3 of the Mn–Mn pairs at 4.92 Å and in none at 6.95 Å. The spins form alternating (100) layers, 3.5 Å apart. The moments within atomic spheres, whose radii are about 0.4 of each atom's shortest bond and so grow with it, are Mn ±4.40 μB.", "This is the lowest state found from seven collinear starts. On the structure relaxed from parallel spins, rougher runs with fewer k-points give the states these energies in meV per Mn, by the share of Mn–Mn pairs that are opposed: 2/3 at 4.95 Å and 1/3 at 7.00 Å, −1826; this order (2/3 at 4.95 Å and none at 7.00 Å), −1826; half at 4.95 Å and 2/3 at 7.00 Å, −1805; half at 4.95 Å and all at 7.00 Å, −1804; parallel, 0. With each relaxed and with the full k-points, this state lies 96 meV per Mn below parallel spins. The order that is lowest in the list has no final run to set against this one, so the pattern of the opposed spins is in doubt. The list leaves out further states, from −1803 up.", "Started afresh as the opposed orders were, parallel spins lie at −1735 meV per Mn too, with another filling of the orbitals. So the differences from parallel spins in the list aren't couplings of the spins and aren't counted as such, and the order is in doubt.", "This order strains the crystal by up to 0.4% and shifts atoms by up to 0.01 Å, which is averaged out in the structure above. Before that averaging, Mn has 6 Te (2 at 2.89 and 4 at 2.91 Å).", "Band gap (r²SCAN): none, as the valence and conduction bands overlap, by at least 0.05 eV. The density of states at the Fermi level, averaged over about 0.1 eV, is 0.03 per eV per atom."], "on_the_method": {"caveats": ["The order that is lowest in the list has no final run to set against this one, so the pattern of the opposed spins is in doubt.", "Started afresh as the opposed orders were, parallel spins lie at −1735 meV per Mn too, with another filling of the orbitals. So the differences from parallel spins in the list aren't couplings of the spins and aren't counted as such, and the order is in doubt."]}}, "run_times": {"this_calculation": ["ABINIT, r²SCAN single point, 18 runs (spin-polarised): from 2.5 min (12 atoms, 3×3×3 k-mesh, light settings) to 2.2 h (12 atoms, 128 k-points) on 16 vCPUs, summing to 11 h.", "The learned potential PET-OMat, finite-difference Hessian to precondition DFT's relaxation, 9 runs: from 9 s (12 atoms) to 20 s (24 atoms) on 4 vCPUs, summing to 2.0 min.", "ABINIT, r²SCAN relaxation, 11 runs (spin-polarised): from 11 min (12 atoms, 3×3×3 k-mesh, 3 steps) to 51 min (24 atoms, 16 k-points, 3 steps) on 16 vCPUs, summing to 5.9 h.", "ABINIT, r²SCAN single point with band energies (12 atoms, 128 k-points, bands at 150 k-points, spin-polarised): 67 min on 16 vCPUs (Intel Xeon).", "Together these used 284 vCPU-hours."]}}